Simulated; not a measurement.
{"formula": "VMnAs2", "space_group": "Pmc2_1", "property": "altermagnetism and spin splitting", "method": {"name": "r²SCAN", "program": "dft", "known_error": "Its classing of a given order agreed with a second analysis for all 137 antiferromagnets in our tests, so it is as sure as the calculated order and structure."}, "notes": ["These values belong to the calculated collinear order, which may well not be the real one, and another order would have others.", "The remaining notes are on the crystal's structure and ground state.", "r²SCAN can give a metal moments that are too large, or that the real one lacks, and can choose the wrong order."], "caution": "The crystal's structure or ground state is in some doubt; see the notes after the results.", "values": {"is_altermagnet": false, "largest_spin_moment_within_a_sphere_μB": 3.53, "best_other_order_less_best_altermagnet_meV_per_magnetic_atom": -55}, "structure": {"cell": {"a": 3.576, "b": 6.31, "c": 5.855}, "sites": [["V", "2a", 0, 0.0254, 0], ["Mn", "2b", 0.5, 0.4704, 0.0067], ["As", "2a", 0, 0.3305, 0.2807], ["As", "2b", 0.5, 0.1673, 0.7277]], "relaxed_in": "r²SCAN", "starting_structure": "a calculated one from the Materials Project"}, "ground_state": {"method": "r²SCAN", "program": "dft", "energy_above_hull_meV_per_atom": 37, "magnetic_order": "antiferromagnetic"}, "notes_on_the_results": {"notes": ["In the calculated order, spins are opposed in half of the V–V pairs at 2.94 Å and in half of the Mn–Mn pairs at 2.95 Å. The real crystal's pattern can be another.", "It isn't an altermagnet, since a translation takes one spin's atoms to the other's, which makes the two spins' bands the same at every k-point. Of the orders that were searched, the best altermagnet lies 55 meV per V or Mn atom higher. That compares the best order of each sort on the structure and k-points of the search's rougher runs, and so leaves out what each gains by relaxing.", "The remaining notes are on the crystal's structure and ground state.", "Another structure of this formula, one built by analogy with a form of TcMnAs₂, in space group Pnnm, lies 28 meV per atom below the crystal.", "In its magnetic order, a distortion strains the crystal by up to 0.3% and shifts atoms by up to 0.01 Å, which is averaged out in the structure that is given."]}}